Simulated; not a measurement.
{"property": "migration barrier of a dopant or an impurity", "host": "InGaZnO4", "host_structure": "ordered crystalline", "guest": "P", "defect": "interstitial P", "charge": 5, "unpaired_electrons": 0, "choice_of_charge": "A rough first look in r²SCAN tried the charges +5, +3, +1 and −1. This one was taken as the lowest of those over part of the gap. It needn't be the stable one at a given Fermi level.", "definition": "The highest point of the lowest path that was found on which the guest can travel without end in at least one direction, counted from the defect's lowest form (a form is a relaxed local minimum), at a fixed charge and spin. As for diffusion in equilibrium, the path needn't pass through that form, though a guest that starts there has to get out of it first. The guest may take a host atom's site while that atom stays beside it (within 3.3 Å for the lowest form, unless the path has a lower one, and about 4.6 Å on the way, or 0.3 Å more in the larger cell). It leaves out the energy to form the defect, and any trapping at others.", "method": "Plane-wave PAW DFT in our DFT code, on the host's r²SCAN lattice, with the supercell fixed and all atoms free. Forms were relaxed from many starts and joined by climbing-image elastic bands, in r²SCAN at 420 eV, in 84 sites with one mean-value k-point. The search then went on from its low forms and hops in 252 sites with one mean-value k-point. In all it took 192 relaxations and 173 bands in r²SCAN. r²SCAN's barrier is from single points on the deciding structures, at 520 eV with 2×2×2 k-points. HSE06's adds to each of those the change from r²SCAN to HSE06 in the 84-site cell, where both relaxed the forms and the bands. HSE06 had no search of its own. The barrier has no spin polarisation. Single points at 420 eV, with the searches' k-points, then tested the lowest form and the highest saddle against r²SCAN's triplet and, if that lay under 2.5 eV above, against a start with opposite spins. Warnings about magnetism can come from those. A charged cell has a uniform background, and no correction, which would nearly cancel in a barrier. There is no zero-point, thermal, spin–orbit or added dispersion term.", "known_errors": "Against measured barriers of interstitials, r²SCAN missed 13 in covalent semiconductors, mostly silicon, by 0.11 eV on average (at worst 0.75 too low); 5 of H, Li and He in TiO₂, SnO₂ and In₂O₃ by 0.42 eV on average (at worst 1.15 too low); and 10 loosely measured ones, most in nitrides, by 0.43 eV on average (at worst 1.15 too low). HSE06 did about as well. None was of a halogen or in HfO₂, ZrO₂ or Al₂O₃, and a measured barrier can include trapping or be along a harder direction. The search can miss a lower form or path. A second one, with other random starts and twice the effort, moved 3 of 97 barriers by over 0.1 eV. VASP, on the same structures, came within 0.02 eV of 18 r²SCAN barriers of closed-shell defects in hosts with a gap, on average, and 0.11 at worst.", "doubts": ["Some of these results are doubtful; see the notes after them."], "migration_barrier_eV": {"r2SCAN": 2.42, "HSE06": 2.49}, "r2SCAN_barrier_is_for_travel": "along [0 1 0]", "directions": {"about": "These are r²SCAN's as relaxed, and those by extent count from form A. Directions and planes are in the conventional cell, and stand for their equivalents, which together may span more dimensions than one path does. All but the lowest had a lighter search, and so are upper bounds.", "r2SCAN_barriers_by_extent_of_travel_eV": {"along [0 1 0]": 2.42, "within the (0 0 1) plane": 2.59, "in all three dimensions": 4.98}}, "path": {"about": "Structures and energies here are r²SCAN's as relaxed, before the final single points, and energies count from form A. A letter stands for all of a form's copies by symmetry, and a hop may be taken either way. Up to five of the lowest forms are listed, with those on the path. Other atoms than those named may lie well off their sites.", "forms": {"A": {"r2SCAN_energy_eV": 0.0, "is": "P between the sites. Nearest to the guest are 4 O at 1.54 to 1.56 Å."}, "B": {"r2SCAN_energy_eV": 0.37, "is": "P between the sites. Nearest to the guest are 4 O at 1.53 to 1.55 Å."}, "C": {"r2SCAN_energy_eV": 0.47, "is": "P 0.6 Å from a site of Ga, with a displaced Ga atom 2.9 Å from it. Nearest to the guest are 4 O at 1.52 to 1.57 Å."}, "D": {"r2SCAN_energy_eV": 0.6, "is": "P on a site of Zn, with a displaced Zn atom 2.8 Å from it. Nearest to the guest are 4 O at 1.54 to 1.58 Å."}, "E": {"r2SCAN_energy_eV": 0.63, "is": "P 0.7 Å from a site of Zn, with a displaced Zn atom 3.0 Å from it. Nearest to the guest are 4 O at 1.53 to 1.59 Å."}, "F": {"r2SCAN_energy_eV": 0.82, "is": "P between the sites. Nearest to the guest are 4 O at 1.54 to 1.58 Å."}, "G": {"r2SCAN_energy_eV": 1.02, "is": "P between the sites. Nearest to the guest are 4 O at 1.53 to 1.56 Å."}}, "hops": [{"hop": 1, "between": ["A", "G"], "largest_moves": "P by 1.3 Å", "r2SCAN_energies_along_it_eV": [0.0, 0.12, 0.42, 1.6, 2.42, 1.54, 1.09, 1.02], "is_the_highest": true}, {"hop": 2, "between": ["G", "F"], "largest_moves": "P by 1.4 Å", "r2SCAN_energies_along_it_eV": [1.02, 1.19, 1.93, 1.68, 1.35, 0.82]}, {"hop": 3, "between": ["F", "F"], "largest_moves": "O by 1.0 Å, O by 1.0 Å, P by 0.8 Å, O by 0.8 Å and O by 0.8 Å", "r2SCAN_energies_along_it_eV": [0.82, 1.17, 1.68, 1.68, 1.15, 0.82]}], "a_sequence_of_hops_that_repeats": [1, 2, 3, 2, 1], "at_the_highest_saddle": "Nearest to the guest are 3 O at 1.55 to 1.57 Å and 2 O at 1.79 to 1.97 Å."}, "r2SCAN_as_relaxed_by_sites_in_the_supercell_eV": {"84": 2.44, "252": 2.42, "84, for the larger cell's form and saddle": 2.63}, "structures": {"about": "The cells are the host's r²SCAN ones. The atoms are those within 4.5 Å of the guest, in Å from it, as r²SCAN relaxed them. The saddle needn't lie beside the lowest form.", "space_group": "P2/m (10)", "conventional_cell_ang": [[5.758, 0.0, 0.0], [0.0, 3.296, 0.0], [-2.003, 0.0, 8.598]], "supercell_ang": [[7.76, 9.887, -8.598], [7.76, -9.887, -8.598], [-9.513, 9.887, -8.598]], "lowest_form": ["P 0.00 0.00 0.00", "O 1.44 0.00 0.53", "O -0.78 1.26 0.42", "O -0.78 -1.26 0.42", "O 0.10 0.00 -1.56", "In -0.08 0.00 2.66", "Zn -1.15 -1.87 -1.74", "Zn -1.15 1.87 -1.74", "Ga 2.05 0.00 -1.92", "O 0.93 -1.78 2.68", "O 0.93 1.78 2.68", "O -2.14 0.00 2.72", "O 2.77 1.62 -1.63", "O 2.77 -1.62 -1.63", "In 2.84 1.74 1.66", "In 2.84 -1.74 1.66", "In -0.02 3.38 1.62", "In -0.02 -3.38 1.62", "O 0.03 3.31 -1.76", "O 0.03 -3.31 -1.76", "O 1.85 3.27 0.47", "O 1.85 -3.27 0.47", "O -3.00 1.64 -1.62", "O -3.00 -1.64 -1.62", "In -3.07 1.64 1.61", "In -3.07 -1.64 1.61", "O -3.89 0.00 0.47", "Ga 1.87 3.29 -1.49", "Ga 1.87 -3.29 -1.49", "O -0.87 -1.59 -3.75", "O -0.87 1.59 -3.76", "O 1.78 0.00 -3.77", "Ga -3.93 0.00 -1.49", "Ga -0.03 0.00 -4.29", "O 3.63 0.00 2.66"], "highest_saddle": ["P 0.00 0.00 0.00", "O -0.51 0.57 -1.34", "O -0.83 -0.78 1.06", "O 1.48 0.39 0.33", "O 0.38 -1.54 -0.83", "O -0.66 1.65 0.84", "Zn -1.27 -1.37 -1.76", "Ga 2.32 0.62 -1.40", "In -0.08 0.72 2.75", "Zn -1.02 2.47 -1.09", "O 1.08 -1.02 2.94", "In 0.12 -2.68 1.96", "O -3.00 -1.07 -1.20", "Ga 2.07 -2.51 -1.06", "O 2.07 -2.65 0.86", "O 3.14 -1.01 -1.44", "In -2.96 -1.01 1.97", "O 1.83 0.62 -3.22", "O -0.80 -1.05 -3.59", "In 3.02 -1.11 2.08", "O -2.14 0.63 3.12", "Ga 0.06 0.65 -3.82", "O -2.92 2.31 -1.26", "O -3.82 0.62 0.81", "O 1.13 2.40 2.96", "O 2.99 2.29 -1.32", "Ga -3.82 0.65 -1.13", "In -2.90 2.25 1.88", "O -0.78 2.26 -3.39", "O 0.15 3.91 -1.38", "O -1.83 -2.58 2.99", "O -0.89 -4.21 0.85", "In 3.03 2.42 2.05", "In 0.13 3.95 1.88", "O 1.82 -2.59 -3.15", "O 2.03 3.90 0.80"]}, "notes_on_the_results": {"doubts": ["In r²SCAN a form with the displaced host atom further from the guest, or the host further rearranged, lies up to 0.3 eV below the lowest compact form. It isn't the zero here, so the barrier may be too low by that much, or the defect may break up before it travels."]}, "warnings_in_any_run_including_those_set_aside": {"cutoff_below_recommended": "The cutoff of 420 eV is below the recommended 500 eV.", "lost_moment": "An atom or the cell lost its initial magnetic moment.", "neb_end_point": "The last end point has a residual force of 1.57 eV/Å, so the barrier from this end point is underestimated.", "barrier_in_doubt": "The path is highest at an end point, so it has no barrier, to the accuracy of force_tolerance."}, "run_times": ["a first look at one charge, with several r²SCAN relaxations side by side, in our DFT code (85 atoms): 320 s on 16 vCPUs (AMD EPYC).", "a stretch of the search, which is many r²SCAN relaxations and elastic bands, in our DFT code, 7 runs (85 to 253 atoms): 149 to 6,473 s each on 16 vCPUs (AMD EPYC).", "r²SCAN single point, in our DFT code, 2 runs (85 atoms): 17 to 20 s each on 16 vCPUs (AMD EPYC).", "r²SCAN single point, at the higher cutoff and on the finer mesh, in our DFT code, 5 runs (253 atoms): 251 to 372 s each on 16 vCPUs (AMD EPYC).", "relaxations in r²SCAN and then in HSE06, in our DFT code (85 atoms): 87 s on 16 vCPUs (AMD EPYC).", "elastic bands in r²SCAN and then in HSE06, with their ends' relaxations, in our DFT code, 4 runs (85 atoms): 404 to 762 s each on 16 vCPUs (AMD EPYC).", "HSE06 single point, in our DFT code (85 atoms): 57 s on 16 vCPUs (AMD EPYC).", "r²SCAN single points that test a closed shell against spin-polarised states, in our DFT code (253 atoms): 647 s on 16 vCPUs (AMD EPYC).", "r²SCAN and HSE06 single points that test a closed shell against spin-polarised states, in our DFT code, 2 runs (85 atoms): 199 to 406 s each on 16 vCPUs (AMD EPYC)."]}